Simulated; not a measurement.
{"formula": "CaYGa3O7", "space_group": "Cmm2", "property": "relaxed structure and formation energy", "method": {"name": "r²SCAN", "program": "dft", "known_error": "On oxides and halides in our tests, it missed measured formation enthalpies by 0.07 eV per atom and volumes by 1% on average. Its competing phases and elements may have used one too. Put on one zero, their energies agreed within 0.13 meV per atom in nine of ten, but about one magnetic run in fifty ended in another state."}, "notes": ["A learned potential took the relaxation's first steps, and DFT finished it. No distortion of lower symmetry was looked for, except any that an order of spins or orbitals brings, so the crystal may be unstable against one.", "The hull is built from a list of measured and predicted phases of these elements, in the same method. Most of those were relaxed by a learned potential and then loosely by DFT, which in a few left the potential's cell as it was.", "In our tests the cohesive energies of 22 transition metals missed by 0.4 eV per atom on average, and a compound carries its elements' errors in proportion.", "A label such as Ga1 counts that element's sites, in the structure's order.", "The formation energy is relative to fcc Ca, hcp Y (ferromagnetic in r²SCAN, unlike the real metal; the moments lower that metal by about 40 meV per Y atom), α-Ga and O₂ molecules.", "Our list of phases has no other structure of this formula, so none was compared.", "The relaxed crystal is itself among the listed phases, one from the Materials Project.", "The gap in r²SCAN is typically 20 to 30% too narrow, by our tests."], "values": {"formation_energy_eV_per_atom": -2.652, "energy_above_hull_meV_per_atom": 57, "cohesive_energy_eV_per_atom": 5.54, "band_gap_eV": 3.89, "gap_is_direct": true, "least_direct_gap_eV": 3.89, "density_g_per_cm3": 4.71, "volume_Å3_per_atom": 13.22, "magnetic_order": "none", "dimensions_of_bonding": 3, "is_polar": true, "nearest_neighbours_Å": {"Ga–O": 1.79, "Y–O": 2.31, "Ca–O": 2.4}, "neighbours": {"Ca": "8 O (6 at 2.40 to 2.60 and 2 at 2.96 Å)", "Y": "8 O (6 at 2.31 to 2.45 and 2 at 2.87 Å)", "Ga1, Ga2 and Ga3": "4 O at 1.79 to 1.86 Å [GaO₄, with angles of 94 to 123°]", "O1": "2 Ga at 1.82 Å (125° apart) and 2 Ca at 2.42 Å", "O2": "2 Ga at 1.85 Å (120° apart) and 2 Y at 2.35 Å", "O3": "1 Ga at 1.79 Å, 1 Y at 2.34 Å and 2 Ca at 2.60 Å", "O4": "1 Ga at 1.80 Å, 2 Y at 2.45 Å and 1 Ca at 2.58 Å", "O5": "2 Ga at 1.82 and 1.84 Å (111° apart), 1 Ca at 2.40 Å and 1 Y at 2.87 Å", "O6": "2 Ga at 1.83 and 1.86 Å (109° apart), 1 Y at 2.31 Å and 1 Ca at 2.96 Å"}, "shortest_distances_of_other_pairs_Å": {"Ga–Ga": 3.01, "Y–Ga": 3.14, "Ca–Ga": 3.17, "Y–Y": 3.53, "Ca–Ca": 3.55}, "lowest_mixture_of_other_formulas": [{"formula": "Y3Ga5O12", "space_group": "Ia-3d", "share_of_atoms": 0.556, "formation_energy_eV_per_atom": -2.82, "structure_is_from": "the Materials Project"}, {"formula": "Ca3Ga4O9", "space_group": "Cmm2", "share_of_atoms": 0.444, "formation_energy_eV_per_atom": -2.57, "structure_is_from": "the Materials Project"}], "energy_above_that_mixture_meV_per_atom": 57}, "structure": {"cell": {"a": 11.045, "b": 11.114, "c": 5.171}, "sites": [["Ca", "4e", 0, 0.1597, 0], ["Y", "4d", 0.34, 0, 0.0342], ["Ga", "4c", 0.25, 0.25, 0.5185], ["Ga", "4d", 0.1468, 0, 0.4797], ["Ga", "4e", 0, 0.3559, 0.5549], ["O", "2a", 0, 0, 0.3177], ["O", "2b", 0, 0.5, 0.7343], ["O", "4d", 0.1522, 0, 0.8262], ["O", "4e", 0, 0.3708, 0.2077], ["O", "8f", 0.1248, 0.2853, 0.734], ["O", "8f", 0.2253, 0.1222, 0.3011]], "relaxed_in": "r²SCAN", "before_relaxation": {"source": "a calculated one from the Materials Project", "space_group": "Cmm2", "cell": {"a": 11.159, "b": 11.255, "c": 5.232}, "sites": [["Ca", "4e", 0, 0.1611, 0], ["Y", "4d", 0.3392, 0, 0.0314], ["Ga", "4c", 0.25, 0.25, 0.5144], ["Ga", "4d", 0.1465, 0, 0.4787], ["Ga", "4e", 0, 0.3564, 0.5519], ["O", "2a", 0, 0, 0.3152], ["O", "2b", 0, 0.5, 0.7338], ["O", "4d", 0.1522, 0, 0.8247], ["O", "4e", 0, 0.3708, 0.2046], ["O", "8f", 0.1253, 0.2864, 0.7308], ["O", "8f", 0.2239, 0.1222, 0.2973]]}}, "notes_on_the_results": {"notes": ["Through its 8 O, Ca shares a face with 1 Ca, edges with 4 Y and 3 Ga, and corners with 7 Ga. Through its 8 O, Y shares a face with 1 Y, edges with 4 Ca and 3 Ga, and corners with 7 Ga. Through its 4 O, Ga1 shares corners with 4 Ca, 4 Y and 4 Ga (Ga–O–Ga 109 to 111°). Through its 4 O, Ga2 shares edges with 2 Ca and 1 Y, and corners with 2 Ca, 1 Y and 3 Ga (Ga–O–Ga 109 to 125°). Through its 4 O, Ga3 shares edges with 1 Ca and 2 Y, and corners with 1 Ca, 2 Y and 3 Ga (Ga–O–Ga 111 to 120°).", "No moments survive from a start with parallel spins.", "The band gap is direct, at Γ."]}, "run_times": {"relaxation_and_ground_state": ["The learned potential PET-MAD, first guess at the structure, which DFT may not use (24 atoms): 20 s on 4 vCPUs (AMD EPYC).", "r²SCAN single point, 2 runs (24 atoms): 24 s (128 k-points) and 43 s (24 k-points, spin-polarised) on 4 vCPUs.", "r²SCAN relaxation (24 atoms, 24 k-points, 5 steps): 40 s on 4 vCPUs (Intel Xeon Platinum 8488C).", "r²SCAN single point with band energies, 2 runs (24 atoms, 24 k-points): 20 s (bands at 4 k-points) and 91 s (bands at 53 k-points) on 4 vCPUs (Intel Xeon).", "Together these used 16 vCPU-minutes."]}}